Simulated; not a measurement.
{"material": "amorphous SiO₂/largely crystalline HfO₂ with an oxide layer of 50% Lu and 50% Tl", "family": "dipole layers between amorphous silica and largely crystalline hafnia", "design": {"dopant": "Tl", "codopant": "Lu", "share": 50}, "added_cations_1e14_per_cm2": {"Lu": 3.63, "Tl": 3.63}, "method": "Learned potentials made this structure. NEP89 quenched the two films, and PET-MAD relaxed them, and then, with every mass set to 25 u, melted the middle of the stack at 5000 K, held it at 3200 K for 4.5 ps, cooled it to 1400 K in 9 ps and then to 100 K, and relaxed it. r²SCAN at 500 eV (PAW, Γ point, dipole correction) then relaxed it for up to 12 steps, towards 0.12 eV/Å. Atoms tagged 0 stayed where the potentials put them, and those tagged 2 moved as one body. The undoped stacks' and crystalline oxides' values were calculated beforehand in the DFT code, with the same PAW files. A threshold shift is the vacuum step of a blank, which is the same stack with a layer of HfO₂, less this stack's.", "check_against_measurements": "This method missed its check: for six elements, differences between mean shifts were 0.32 V off, where 0.25 was allowed and predicting no change gives 0.44. That supports a large change's direction, and not its size. The other quantities are unchecked. No measured shift was compared for Lu. No measured shift was compared for Tl.", "limits": "There is no silicon channel, gate metal or fixed charge, and the layer was put at the interface by hand. The potentials have no explicit long-range electrostatics. PET-MAD's energies favour large dipoles more than r²SCAN's do, so it probably exaggerates differences between layers. The slab's free faces can set its gap. The melt's height is fixed by an assumed volume for each oxide, which the added thickness mostly repeats.", "note": "This is one small glass. Its step scatters from glass to glass by 0.6 to 1.2 V, depending on the layer, so only the mean of many is a prediction. A state's shares are as the DFT code divides it among the atoms, and another division would give other shares.", "zero_of_the_shifts": "The blank only adds HfO₂ to HfO₂, which should shift nothing, yet its vacuum step lies 0.26 ± 0.05 V from that of the stack with no layer, for an unknown cause. So the zero of these shifts is unsure by about that much, and those from the blank were mostly more negative than the measured ones.", "threshold_shift_of_all_cells_V": {"mean": -0.734, "standard_error": 0.084, "cells": 125, "mean_from_the_stack_with_no_layer": -0.454}, "r2SCAN": {"vacuum_step_hafnia_less_silica_eV": -0.666, "slab_gap_eV": 4.066, "highest_filled_state_shares": {"Si": 0.02, "O": 0.6, "Hf": 0.0, "Tl": 0.36, "Lu": 0.01}, "lowest_empty_state_shares": {"Si": 0.03, "O": 0.37, "Hf": 0.03, "Tl": 0.49, "Lu": 0.09}, "threshold_shift_V": -1.476, "largest_force_left_eV_per_angstrom": 0.104, "dopants": {"Lu": {"effective_coordination_number": 5.05, "oxygen_bond_angstrom": 2.187, "share_of_its_oxygens_on_Si": 0.83, "share_of_its_oxygens_on_Hf": 0.22}, "Tl": {"effective_coordination_number": 3.71, "oxygen_bond_angstrom": 2.629, "share_of_its_oxygens_on_Si": 0.88, "share_of_its_oxygens_on_Hf": 0.12}}, "Si_O_Si_bridges": 39, "oxygens_on_one_Si": 18, "O_O_bonds": 0}, "structure_from_the_learned_potentials": {"cell_angstrom": [10.5, 10.5, 29.0], "elements": "Si Si O O O Si O Si Si O O Si O O Si O O O O O O Si O O Si Si Si Si O O O Si O O O O Si O Si O O O O O Si O O O Si O O Si O Si O O Si O O O Si O Si O O O O O Si O Si O Hf O Hf O O O O O O O O O Hf Hf Hf Hf O O O O O O O Hf Hf Hf O O O O O Hf Hf O O O O Hf O Hf O O O Hf O Hf Hf O Hf O O Hf O O O O Hf Hf Hf O Hf O O O O O Hf O Hf O O O Tl O O O Tl O Lu Tl O Lu O Lu O O Lu Tl", "tags": "1101001110111000010010110100001001100010000000110111110001011111001110111111111111212121212221121122212222212222121221221212122121211121211112221111111111111111", "positions_angstrom": [[9.876, 4.266, 14.712], [5.66, 7.493, 9.416], [6.332, 1.3, 5.119], [1.874, 1.635, 14.165], [5.314, 8.679, 8.326], [4.929, 1.329, 5.973], [3.579, 1.127, 12.198], [8.57, 5.009, 10.135], [9.293, 10.055, 12.448], [9.841, 3.925, 6.846], [7.598, 4.633, 11.333], [7.577, 6.39, 17.001], [1.56, 3.118, 11.326], [1.359, 10.039, 5.366], [8.41, 9.022, 7.313], [3.289, 8.158, 5.546], [5.456, 6.79, 6.342], [9.443, 5.769, 14.014], [3.045, 9.826, 7.558], [9.927, 9.384, 6.884], [4.396, 6.572, 9.937], [8.284, 3.799, 7.308], [5.64, 10.101, 12.592], [0.498, 7.593, 14.8], [10.483, 0.13, 6.011], [8.211, 8.153, 10.191], [7.74, 1.018, 5.893], [6.879, 6.454, 7.037], [4.402, 2.863, 6.053], [0.426, 1.409, 6.881], [8.933, 1.072, 11.955], [3.821, 6.833, 6.325], [3.861, 0.31, 5.282], [4.144, 0.236, 14.603], [5.87, 3.174, 16.372], [8.003, 7.577, 6.708], [0.567, 2.962, 7.272], [3.082, 6.84, 7.803], [0.97, 3.956, 10.108], [7.867, 2.301, 6.88], [8.279, 9.181, 8.905], [9.19, 0.723, 5.14], [6.716, 6.516, 8.656], [3.444, 5.372, 5.698], [4.472, 10.071, 8.332], [1.948, 3.514, 6.698], [6.516, 1.426, 14.438], [4.449, 10.451, 9.963], [2.856, 9.693, 5.928], [9.539, 3.084, 13.652], [6.587, 3.897, 13.845], [3.342, 5.749, 8.965], [6.603, 8.067, 10.6], [5.774, 2.934, 14.807], [8.104, 3.951, 8.899], [0.556, 2.949, 8.89], [3.469, 4.04, 6.648], [9.072, 8.849, 11.339], [7.447, 10.14, 6.675], [0.41, 10.17, 12.652], [3.4, 1.463, 13.804], [5.979, 1.827, 11.256], [0.609, 6.236, 13.949], [10.083, 4.616, 10.554], [3.98, 4.497, 8.153], [5.157, 0.792, 7.506], [2.037, 5.186, 9.726], [6.385, 9.593, 15.403], [4.956, 0.632, 11.418], [7.414, 4.981, 6.612], [5.708, 10.417, 14.209], [8.796, 6.652, 9.944], [7.517, 6.294, 19.821], [9.218, 7.723, 20.053], [7.658, 1.071, 19.696], [3.994, 4.961, 18.152], [9.361, 10.443, 19.804], [6.72, 7.261, 18.098], [4.24, 2.794, 14.254], [0.767, 10.228, 18.201], [7.954, 2.085, 17.948], [2.303, 2.56, 20.236], [2.33, 9.49, 23.872], [5.819, 5.198, 19.902], [2.327, 2.805, 22.347], [2.29, 3.797, 18.63], [5.827, 8.054, 22.353], [9.6, 8.987, 18.272], [4.078, 6.651, 21.867], [5.848, 0.01, 20.017], [9.329, 9.486, 23.877], [7.577, 9.173, 22.06], [2.327, 1.429, 23.819], [9.222, 5.171, 19.764], [5.912, 2.53, 19.985], [4.08, 0.14, 23.444], [2.392, 9.05, 18.724], [9.442, 3.696, 18.228], [2.328, 6.68, 23.822], [0.578, 9.173, 22.057], [0.581, 6.652, 21.866], [9.323, 2.499, 20.144], [0.578, 3.923, 22.054], [5.828, 2.806, 22.347], [7.579, 0.139, 23.445], [2.326, 4.238, 23.874], [7.576, 6.653, 21.866], [2.306, 5.266, 20.044], [4.077, 1.402, 21.863], [7.578, 5.389, 23.446], [0.58, 1.401, 21.861], [9.328, 2.805, 22.347], [0.646, 4.952, 18.173], [5.829, 4.234, 23.876], [3.932, 2.482, 18.248], [4.077, 5.389, 23.448], [7.579, 1.401, 21.862], [5.678, 9.011, 18.629], [0.579, 5.389, 23.445], [9.328, 6.676, 23.82], [0.576, 1.134, 19.732], [4.078, 3.924, 22.059], [2.367, 7.777, 20.284], [9.328, 8.055, 22.351], [4.074, 10.227, 18.209], [4.081, 9.176, 22.056], [9.328, 1.425, 23.816], [0.984, 4.766, 14.659], [2.329, 8.056, 22.35], [4.103, 1.145, 19.743], [0.579, 0.14, 23.443], [5.799, 7.799, 20.275], [4.06, 6.352, 19.745], [3.995, 7.746, 18.293], [5.827, 9.483, 23.881], [9.383, 3.897, 16.185], [9.329, 4.236, 23.874], [2.372, 0.036, 20.111], [5.608, 3.738, 18.303], [0.786, 7.76, 18.303], [0.503, 6.335, 19.696], [5.829, 1.424, 23.814], [7.579, 3.924, 22.057], [5.825, 6.675, 23.822], [1.568, 9.736, 15.443], [7.502, 4.962, 17.864], [1.405, 6.406, 12.586], [7.46, 9.952, 18.123], [3.249, 4.765, 12.467], [9.386, 9.686, 16.352], [0.475, 1.858, 12.632], [6.377, 6.226, 13.119], [0.646, 2.469, 18.21], [7.556, 2.748, 12.302], [8.508, 9.606, 13.764], [7.802, 0.528, 16.26], [7.186, 6.549, 15.49], [9.01, 7.156, 17.18], [8.9, 7.954, 15.054], [1.491, 8.368, 11.153]]}, "structure_after_r2SCAN": {"cell_angstrom": [10.5, 10.5, 29.0], "elements": "Si Si O O O Si O Si Si O O Si O O Si O O O O O O Si O O Si Si Si Si O O O Si O O O O Si O Si O O O O O Si O O O Si O O Si O Si O O Si O O O Si O Si O O O O O Si O Si O Hf O Hf O O O O O O O O O Hf Hf Hf Hf O O O O O O O Hf Hf Hf O O O O O Hf Hf O O O O Hf O Hf O O O Hf O Hf Hf O Hf O O Hf O O O O Hf Hf Hf O Hf O O O O O Hf O Hf O O O Tl O O O Tl O Lu Tl O Lu O Lu O O Lu Tl", "tags": "1101001110111000010010110100001001100010000000110111110001011111001110111111111111212121212221121122212222212222121221221212122121211121211112221111111111111111", "positions_angstrom": [[9.429, 4.228, 14.692], [5.65, 7.489, 9.414], [6.332, 1.3, 5.119], [1.641, 1.661, 14.122], [5.314, 8.679, 8.326], [4.929, 1.329, 5.973], [3.312, 1.024, 12.122], [8.54, 5.01, 10.132], [9.116, 10.096, 12.394], [9.841, 3.925, 6.846], [7.514, 4.632, 11.284], [7.054, 6.284, 16.912], [1.526, 3.174, 11.36], [1.359, 10.039, 5.366], [8.41, 9.022, 7.313], [3.289, 8.158, 5.546], [5.456, 6.79, 6.342], [8.89, 5.682, 13.971], [3.045, 9.826, 7.558], [9.927, 9.384, 6.884], [4.394, 6.563, 9.935], [8.284, 3.799, 7.308], [5.391, 10.034, 12.509], [-0.208, 7.68, 14.681], [10.483, 0.13, 6.011], [8.192, 8.14, 10.176], [7.74, 1.018, 5.893], [6.879, 6.454, 7.037], [4.402, 2.863, 6.053], [0.426, 1.409, 6.881], [8.8, 1.077, 11.767], [3.821, 6.833, 6.325], [3.861, 0.31, 5.282], [3.87, 0.151, 14.523], [5.444, 3.096, 16.286], [8.003, 7.577, 6.708], [0.567, 2.962, 7.272], [3.082, 6.84, 7.803], [0.949, 3.97, 10.108], [7.867, 2.301, 6.88], [8.279, 9.181, 8.905], [9.19, 0.723, 5.14], [6.716, 6.516, 8.656], [3.444, 5.372, 5.698], [4.472, 10.071, 8.332], [1.948, 3.514, 6.698], [6.203, 1.323, 14.439], [4.338, 10.435, 9.927], [2.856, 9.693, 5.928], [9.287, 3.05, 13.576], [6.392, 3.784, 13.794], [3.333, 5.747, 8.968], [6.594, 8.063, 10.598], [5.492, 2.856, 14.718], [8.104, 3.951, 8.899], [0.556, 2.949, 8.89], [3.469, 4.04, 6.648], [9.051, 8.83, 11.329], [7.447, 10.14, 6.675], [0.209, 10.226, 12.732], [3.144, 1.39, 13.72], [5.74, 1.825, 11.272], [-0.004, 6.285, 13.927], [10.041, 4.589, 10.555], [3.98, 4.497, 8.153], [5.157, 0.792, 7.506], [2.007, 5.204, 9.713], [6.137, 9.416, 15.234], [4.734, 0.61, 11.388], [7.414, 4.981, 6.612], [5.431, 10.321, 14.119], [8.79, 6.644, 9.932], [7.005, 6.142, 19.744], [8.678, 7.558, 19.974], [7.114, 0.909, 19.655], [3.479, 4.797, 18.067], [8.826, 10.281, 19.719], [6.21, 7.139, 18.034], [4.001, 2.729, 14.08], [0.258, 10.07, 18.139], [7.398, 2.006, 17.935], [1.784, 2.374, 20.147], [1.795, 9.292, 23.802], [5.312, 5.022, 19.798], [1.793, 2.607, 22.277], [1.775, 3.632, 18.545], [5.293, 7.856, 22.282], [9.09, 8.838, 18.2], [3.544, 6.453, 21.796], [5.306, -0.172, 19.996], [8.795, 9.288, 23.807], [7.043, 8.975, 21.99], [1.793, 1.231, 23.749], [8.709, 5.006, 19.716], [5.382, 2.351, 19.925], [3.546, -0.058, 23.374], [1.868, 8.883, 18.667], [8.926, 3.566, 18.184], [1.794, 6.482, 23.752], [0.044, 8.975, 21.986], [0.046, 6.454, 21.795], [8.802, 2.324, 20.087], [0.043, 3.725, 21.984], [5.294, 2.608, 22.277], [7.045, -0.059, 23.375], [1.791, 4.04, 23.803], [7.042, 6.455, 21.796], [1.79, 5.077, 19.964], [3.542, 1.204, 21.793], [7.044, 5.191, 23.375], [0.046, 1.203, 21.791], [8.794, 2.607, 22.276], [0.127, 4.804, 18.106], [5.295, 4.036, 23.806], [3.439, 2.321, 18.171], [3.543, 5.191, 23.377], [7.045, 1.203, 21.792], [5.152, 8.859, 18.594], [0.044, 5.191, 23.374], [8.794, 6.478, 23.749], [0.051, 0.968, 19.662], [3.544, 3.726, 21.988], [1.83, 7.581, 20.209], [8.794, 7.857, 22.281], [3.551, 10.07, 18.15], [3.547, 8.978, 21.985], [8.794, 1.227, 23.745], [0.48, 4.878, 14.72], [1.795, 7.858, 22.279], [3.572, 0.975, 19.674], [0.045, -0.058, 23.373], [5.269, 7.609, 20.211], [3.545, 6.172, 19.666], [3.476, 7.583, 18.238], [5.293, 9.285, 23.811], [8.89, 3.738, 16.113], [8.794, 4.038, 23.804], [1.847, -0.151, 20.056], [5.1, 3.577, 18.235], [0.254, 7.6, 18.244], [-0.005, 6.169, 19.632], [5.295, 1.226, 23.744], [7.044, 3.726, 21.987], [5.291, 6.477, 23.752], [1.036, 9.734, 15.32], [7.032, 4.864, 17.782], [0.844, 6.435, 12.59], [6.888, 9.867, 18.052], [2.817, 4.981, 12.773], [8.878, 9.648, 16.321], [0.287, 1.911, 12.556], [6.091, 6.094, 12.992], [0.109, 2.311, 18.144], [7.389, 2.728, 12.2], [8.181, 9.724, 13.623], [7.354, 0.527, 16.272], [6.59, 6.46, 15.422], [8.467, 7.094, 17.047], [8.192, 8.048, 14.974], [1.314, 8.389, 11.248]]}, "run_times": ["melt and quench of 2 cells with the learned potential PET-MAD, 64 runs (160 atoms): 1,968 to 5,215 s each on 4 vCPUs (AMD EPYC, Intel Xeon).", "r²SCAN relaxation, 125 runs (160 atoms): 128 to 1,288 s each on 16 vCPUs (AMD EPYC, Intel Xeon).", "HSE06 single point, 4 runs (160 atoms): 514 to 918 s each on 16 vCPUs (AMD EPYC, Intel Xeon)."]}